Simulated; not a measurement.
{"formula": "KCdVBr6", "space_group": "C2/c", "property": "band gap", "method": {"name": "HSE06, without phonons or spin–orbit coupling", "program": "dft", "known_error": "In our tests on 44 magnetic insulators of 3d metals, HSE06 missed the measured gap, mostly an edge of absorption, by 0.7 eV on average, and was usually too wide."}, "notes": ["Whether the gap is direct is judged in the zone of the magnetic cell, which is twice as large as the crystal's primitive cell and folds its bands.", "Excitations within a partly filled d shell can absorb light far below this gap.", "The remaining notes are on the crystal's structure and ground state.", "r²SCAN+U+rVV10 can choose the wrong magnetic order, or give one to a crystal that really has none.", "With a U, an order of the d orbitals can distort a crystal far more than it really does."], "caution": "The crystal's structure or ground state is in some doubt; see the notes after the results.", "structure": {"cell": {"a": 6.912, "b": 11.993, "c": 13.746, "beta": 90.55}, "sites": [["K", "4a", 0, 0, 0], ["Cd", "4e", 0, 0.3336, 0.25], ["V", "4e", 0, 0.668, 0.25], ["Br", "8f", 0.1236, 0.4887, 0.8616], ["Br", "8f", 0.1685, 0.1916, 0.8604], ["Br", "8f", 0.201, 0.1788, 0.3591]], "relaxed_in": "r²SCAN+U+rVV10 (U = 1 eV on V)", "starting_structure": "a calculated one from the Alexandria database"}, "values": {"band_gap_eV": 2.73, "gap_type": "direct", "least_direct_gap_eV": 2.73, "sizes_of_the_largest_moments_within_atomic_spheres_μB": {"V": 1.84}}, "ground_state": {"method": "r²SCAN+U+rVV10", "program": "dft", "energy_above_hull_meV_per_atom": 37, "band_gap_eV": 1.48, "magnetic_order": "antiferromagnetic", "kind_of_order_is_decided_in_this_method": false}, "notes_on_the_results": {"notes": ["The remaining notes are on the crystal's structure and ground state.", "The crystal's relaxation began in space group P-31c with 18 atoms in the primitive cell, and didn't keep that symmetry.", "The magnetic order is undecided, since the lowest states are too close to rank with confidence.", "The gap depends on the order: in r²SCAN+U+rVV10 and on the same k-points, another state, with a net moment of 2.0 μB per formula unit, has a gap that is 0.11 eV narrower."]}, "run_times": {"this_property": ["HSE06 single point with band energies (36 atoms, 4 k-points, bands at 7 k-points, spin-polarised): 4.0 min on 32 vCPUs (Intel Xeon)."]}}